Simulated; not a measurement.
{"formula": "PdAu4Sn", "space_group": "C2/m", "property": "plasma frequency and Fermi velocity", "method": {"name": "r²SCAN", "program": "The DFT code and BoltzTraP2 26.3.1", "known_error": "In our tests on 28 metals, its plasma frequencies missed the measured ones by 13% in the median and were mostly too high, most of all in the magnets Fe and FeSn, at 1.7 and 2.6 times the measured."}, "notes": ["BoltzTraP2 interpolated the bands from 11500 irreducible k-points. The sums over the Fermi surface are at 300 K, without spin–orbit coupling. The plasma frequency is Drude's, unscreened. All electrons are taken to have one mean free path λ, which isn't calculated. Correlations that make electrons heavier are left out."], "values": {"plasma_frequency_eV": 5.84, "rms_fermi_velocity_1e5_m_per_s": 8.49, "resistivity_times_mean_free_path_1e-16_ohm_m2": 12.7, "lowest_plasma_frequency_eV": 5.32, "highest_plasma_frequency_eV": 6.15, "resistivity_times_mean_free_path_along_best_axis_1e-16_ohm_m2": 11.6, "resistivity_times_mean_free_path_along_worst_axis_1e-16_ohm_m2": 15.6}, "structure": {"cell": {"a": 9.561, "b": 4.24, "c": 5.645, "beta": 110.64}, "sites": [["Pd", "2a", 0, 0, 0], ["Au", "4i", 0.3333, 0, 0.1627], ["Au", "4i", 0.3339, 0, 0.6707], ["Sn", "2c", 0, 0, 0.5]], "relaxed_in": "r²SCAN", "starting_structure": "a calculated one from the Alexandria database"}, "ground_state": {"method": "r²SCAN", "program": "dft", "energy_above_hull_meV_per_atom": 70, "magnetic_order": "none"}, "notes_on_the_results": {"notes": ["The plasma frequency is 6.15 eV at 7° from the normal to the ab plane, 6.01 along b and 5.32 at 7° from a, with a root mean square of 5.84. On their own k-mesh, these sums have 0.32 states per eV and atom at the Fermi level.", "The resistivity times λ is 11.6 × 10⁻¹⁶ Ω m² along b, 11.7 at 4° from the normal to the ab plane and 15.6 at 4° from a, with a harmonic mean of 12.7."]}, "run_times": {"this_property": ["r²SCAN single point with band energies, 18 runs (6 atoms, 480 k-points): from 11 s (bands at 320 k-points) to 21 s (bands at 1,326 k-points) on 16 vCPUs (AMD EPYC), summing to 4.8 min.", "BoltzTraP2, band interpolation and Boltzmann transport, 3 runs (6 atoms, 4 bands): from 12 s (216 irreducible k-points) to 20 s (1,513 irreducible k-points) on 4 vCPUs (AMD EPYC), summing to 45 s.", "BoltzTraP2, band interpolation and Boltzmann transport, 2 runs (6 atoms, 4 bands): 44 s (3,979 irreducible k-points) and 6.7 min (11,500 irreducible k-points) on 32 vCPUs (AMD EPYC).", "Together these used 5.3 vCPU-hours."]}}